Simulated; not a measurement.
{"step": "CF3C(O)CCOH* → CF3C(O)CCO* + H*", "face": "Rh(100)", "about": "Part of a network of reactions for the thermal atomic layer deposition of Rh on itself. The slab was cut from the crystal at rev-vdW-DF2's lattice (a = 3.811 Å), and is 7.6 Å thick, with its lowest 60% of atoms held. In rev-vdW-DF2 its surface energy is 14% above that of the lowest face that was tried, (111). In rev-vdW-DF2's tests of this slab with Cl, CO and an adatom, a finer k-mesh than the energies' moved an energy of adsorption by up to 0.01 eV (0.6%), a wider cell (where the site was the same) by 0.007 eV (0.4%), and more held layers by 0.02 eV (1.1%), where the percentages are of those energies' mean size.", "method": "Plane-wave PAW DFT in our DFT code. rev-vdW-DF2 made the structures and vibrations, from starts that learned potentials proposed, and r²SCAN+rVV10, optB88-vdW and RPBE are single points on those structures. optB88-vdW is close kin to rev-vdW-DF2, so their agreement shows little, and RPBE has no dispersion, so it binds large fragments too weakly. A star marks what is adsorbed. Each fragment is alone in its cell on a clean face, where a film that grows is crowded and rough. Energies are electronic, with no zero-point energy unless they say so. The slab is Rh80, with its lowest 48 atoms held, in a cell of 1.16 nm² by 25 Å, with a dipole correction. Its k-mesh is 2×2 shifted for structures and 3×3 for energies, which are extrapolated from a Gaussian smearing of 0.2 eV. Each energy had a search for lower electronic states. rev-vdW-DF2's also tested for a magnet, and the other methods have spin only where it found one. Wavenumbers are with the slab held still, so by the reduced mass the stretch of a bond to one of its atoms is too low, by up to about half where that atom is much the lighter. Reactants and products are each at their lowest found, and apart, from runs that aren't among those timed here. Free molecules and solids were relaxed in rev-vdW-DF2 too, in cells and meshes of their own, and each method has one cutoff for them and the slab. Atoms count as bonded within 1.22 times the sum of their covalent radii plus 0.1 Å, and hollows of different stacking aren't told apart.", "search": "The learned potential PET-MAD began 18 scans and 40 guesses with the bonds half made, and refined the lowest, which it also tried at 24 other places. Another learned potential climbed from 32 copies of the lowest tops. DFT tried 4 of the lowest paths, and a lower one may exist. Moves between sites and conformers are taken to be faster than the step. One calculator jumped between all these structures, which is the likely cause of any warning on its trajectory's energy.", "known_errors": ["Against 15 barriers of small molecules on Ru, Rh, Ir and NiAl, derived from measurements (three are those of functionals that match molecular beams, one of them RPBE), the mean absolute error was 0.41 eV (46% of the mean size) in rev-vdW-DF2, 0.50 (55%) in r²SCAN+rVV10, 0.35 (39%) in optB88-vdW and 0.16 (18%) in RPBE. On average rev-vdW-DF2 put the 7 from the gas 0.56 eV (77%) too low, the 5 splittings on the surface 0.29 eV (31%) too low and the 3 recombinations 0.28 eV (22%) too high. In rev-vdW-DF2, 29 differences between them of over 0.2 eV (0.87 on average) were 58% off, and 86% had the right sign. So rev-vdW-DF2 missed our pass mark (0.2 eV and 25%, with differences under 50% off and 85% right in sign). RPBE met it. Trends between faces are barely tested. No measured case had a halogen, a precursor or a large ligand, or was on Mo or a silicide.", "A random 162 steps were searched again on PET-MAD alone, about three times as hard and from another seed. In rev-vdW-DF2 its top was over 0.1 eV lower (about 14% of a typical barrier) in 24, and that much higher in 11. Only 10 of the lower ones were converged saddles that lead to the products, and those were at most 0.5 eV lower.", "As a test of the program alone, VASP made r²SCAN+rVV10 single points on the same structures for 1099 steps of smaller fragments without spin. Its barriers differed from our DFT code's by a mean 0.004 eV (0.6% of their mean size), and by at most 0.03."], "outcome": "The top is a saddle that was converged on DFT's forces, with a negative curvature along its mode. DFT relaxations from its two sides gave the structures before and after it. Those could stop at 0.05 eV/Å, so either may be a shelf and no true minimum.", "top_above_the_reactants_eV": {"rev-vdW-DF2": 1.22, "r²SCAN+rVV10": 1.29, "optB88-vdW": 1.25, "RPBE": 1.27, "range": "0.07 eV, 6% of their mean size (0.07 eV without RPBE)"}, "top_above_the_free_molecule_eV": {"rev-vdW-DF2": -3.31, "r²SCAN+rVV10": -3.86, "optB88-vdW": -3.17, "RPBE": -1.56, "range": "2.30 eV, 77% of their mean size (0.69 eV without RPBE)", "signs": "agree"}, "reaction_energy_eV": {"rev-vdW-DF2": 0.1, "r²SCAN+rVV10": 0.07, "optB88-vdW": 0.07, "RPBE": 0.08, "range": "0.03 eV, of values near zero (0.03 eV without RPBE)", "signs": "agree"}, "rates": {"about": "By transition-state theory, at kT/h over the highest in free energy of the top and the two sides, with no tunnelling, diffusion or count of equivalent paths. Where two fragments meet, a constant is per site, and is to be multiplied by both coverages. The adsorbate's atoms vibrate harmonically on a rigid slab, with imaginary modes and those under 50 cm⁻¹ raised to that, which understates the entropy of what is loosely bound.", "°C": [200, 300, 400], "forward": {"rev-vdW-DF2_zero_point_change_to_the_top_eV": -0.22, "rev-vdW-DF2_prefactor_over_the_top_at_300_°C_per_s": "1.5e+13", "log10_rate_constant_per_s": {"rev-vdW-DF2": [2.5, 4.5, 5.8], "r²SCAN+rVV10": [1.7, 3.8, 5.2], "optB88-vdW": [2.1, 4.1, 5.5], "RPBE": [2.0, 4.0, 5.5], "range": [0.8, 0.7, 0.6], "range_without_RPBE": [0.8, 0.7, 0.6]}}, "backward": {"rev-vdW-DF2_zero_point_change_to_the_top_eV": -0.06, "rev-vdW-DF2_prefactor_over_the_top_at_300_°C_per_s": "4.4e+12", "log10_rate_constant_per_s": {"rev-vdW-DF2": [1.4, 3.4, 4.8], "r²SCAN+rVV10": [0.2, 2.4, 3.9], "optB88-vdW": [0.7, 2.8, 4.3], "RPBE": [0.6, 2.7, 4.2], "range": [1.2, 1.0, 0.9], "range_without_RPBE": [1.2, 1.0, 0.9]}}, "from_the_gas": {"about": "Of an ideal gas that is trapped at every collision, and then either leaves or takes this step, on 15 sites a nm².", "collisions_per_site_and_s_at_10_Pa": [6900.0, 6200.0, 5800.0], "log10_chance_per_collision": {"rev-vdW-DF2": [0.0, 0.0, 0.0], "r²SCAN+rVV10": [0.0, 0.0, 0.0], "optB88-vdW": [0.0, 0.0, 0.0], "RPBE": [0.0, 0.0, 0.0], "range": [0.0, 0.0, 0.0], "range_without_RPBE": [0.0, 0.0, 0.0]}}}, "in_rev-vdW-DF2": {"apart": {"CF3C(O)CCOH*": "O to 2 Rh; C to 1 Rh; C to 2 Rh (×2)", "H*": "H to 2 Rh", "CF3C(O)CCO*": "C to 2 Rh (×2); C to 1 Rh; O to 2 Rh"}, "along_the_path": {"before": {"eV_against_the_top_on_the_structures_mesh": -1.2, "parting_O5–H6_Å": 0.98, "bonded": "O to 2 Rh; C to 1 Rh; C to 2 Rh (×2)"}, "top": {"eV_against_the_top_on_the_structures_mesh": 0.0, "parting_O5–H6_Å": 1.43, "bonded": "O to 2 Rh; C to 1 Rh; C to 2 Rh (×2); H to 1 Rh"}, "after": {"eV_against_the_top_on_the_structures_mesh": -1.07, "parting_O5–H6_Å": 3.07, "bonded": "O to 2 Rh; C to 1 Rh (×2); C to 2 Rh; H to 2 Rh"}}, "at_the_top": {"bonds_to_the_slab_Å": {"O1–Rh(s)": [2.14, 2.28], "C2–Rh(s)": [2.16], "C3–Rh(s)": [2.0, 2.09], "C4–Rh(s)": [2.1, 2.14], "H6–Rh(s)": [1.84]}, "own_bonds_Å": {"O1–C2": 1.36, "C2–C3": 1.44, "C3–C4": 1.46, "C4–O5": 1.3, "C2–C7": 1.53, "C7–F8": 1.35, "C7–F9": 1.35, "C7–F10": 1.35}, "bader_charge_e": -0.89, "bader_charges_e": {"O1": -0.97, "C2": 0.56, "C3": -0.2, "C4": 0.57, "O5": -0.94, "C7": 1.77, "F8": -0.63, "F9": -0.61, "F10": -0.63}, "work_function_eV": {"clean": 5.37, "with_it": 5.84}, "d_band_centre_of_the_bonded_atoms_when_clean_eV": -1.7, "largest_move_of_a_slab_atom_Å": 0.13, "wavenumbers_cm-1": "1473i 45 54 60 139 151 155 203 209 288 309 344 380 422 461 495 557 570 612 637 717 740 920 1046 1081 1104 1133 1177 1267 1367", "structure_Å": "O1 0.00 0.00 1.68; C2 0.44 -1.27 1.92; C3 -0.24 -2.43 1.41; C4 -0.17 -3.88 1.49; O5 -0.54 -4.69 2.43; H6 -1.03 -5.70 1.56; C7 1.33 -1.34 3.16; F8 2.35 -0.45 3.10; F9 0.61 -1.06 4.27; F10 1.87 -2.57 3.31; Rh(s) -1.51 0.63 0.08; Rh(s) 1.24 0.68 0.07; Rh(s) 1.29 -1.99 0.07; Rh(s) -1.60 -2.06 -0.01; Rh(s) -1.52 -4.74 0.07; Rh(s) 1.18 -4.67 0.08"}}, "notes": ["No barrier was sought between the gas and its adsorbed state."], "run_times": ["a search for a fragment's poses with the learned potential PET-MAD (90 atoms): 1,317 s on 16 vCPUs (Intel Xeon).", "a search for a step's saddles with the learned potential PET-MAD (90 atoms): 1,865 s on 16 vCPUs (Intel Xeon).", "rev-vdW-DF2 search for a saddle and its ends in our DFT code, with the learned potential PET-MAD choosing the steps, 2 runs (90 atoms): 518 to 1,800 s each on 16 vCPUs (AMD EPYC, Intel Xeon).", "rev-vdW-DF2 relaxation of a slab in our DFT code (80 atoms): 67 s on 16 vCPUs (Intel Xeon).", "rev-vdW-DF2 single point on a slab in our DFT code, with a search for lower electronic states, 3 runs (80 to 90 atoms): 36 to 1,094 s each on 16 vCPUs (AMD EPYC, Intel Xeon).", "r²SCAN+rVV10 single point on a slab in our DFT code, with a search for lower electronic states, 2 runs (80 to 90 atoms): 157 to 493 s each on 16 vCPUs (AMD EPYC, Intel Xeon).", "optB88-vdW single point on a slab in our DFT code, with a search for lower electronic states, 2 runs (80 to 90 atoms): 97 to 129 s each on 16 vCPUs (Intel Xeon).", "RPBE single point on a slab in our DFT code, with a search for lower electronic states, 2 runs (80 to 90 atoms): 153 to 224 s each on 16 vCPUs (Intel Xeon).", "searches for saddles and their ends with a learned potential, and not DFT (90 atoms): 13 s on one shared H100.", "rev-vdW-DF2 force constants of an adsorbate by finite differences in our DFT code, 2 runs (90 atoms): 608 to 1,465 s each on 16 vCPUs (AMD EPYC, Intel Xeon)."]}